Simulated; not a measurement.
{"formula": "BaZn(CO3)F2", "space_group": "P6_3/m", "property": "point defect", "of": {"defect": "interstitial H"}, "method": {"name": "HSE06 supercell at one k-point, with the atoms held where r²SCAN left them after a search in PBEsol, and corrected for its size", "program": "VASP 6.6.1, with our DFT code for the band gap and the permittivities, and pydefect 0.10.1 for the correction", "known_error": "Hydrogen's levels were 0.09 eV from measured ones on average in eight semiconductors, though in wide gaps it came out deep where a shallow state is also seen."}, "notes": ["Charges from +1 to −1 were calculated, in a supercell of 64 atoms whose images lie 9.7 Å apart. There, at one mean-value k-point, away from Γ, VASP relaxed eleven defect structures with PBEsol, and then, with r²SCAN, the best at each charge that the defect held. A relaxation stops, often at its first step in the second functional, once it is predicted to gain under 4 meV more in the first or 8 meV in the second, and that gain is counted. One that runs out of steps may have up to 50 meV left. The size correction (after Kumagai and Oba) uses a static permittivity of 7.8 to 11.6 by axis.", "Only its likeliest places were calculated, so a lower one may have been missed. Only the nearest neighbours are listed, so longer bonds may be left out.", "The remaining notes are on the crystal's structure and ground state.", "The gap in r²SCAN is typically 20 to 30% too narrow, by our tests."], "caution": "Some of these results are doubtful; see the notes after them.", "values": {"host_band_gap_eV": 7.14, "stable_charges": [1, -1], "transition_levels": [{"charges": "+1/-1", "above_valence_band_eV": 4.84, "below_conduction_band_eV": 2.31}]}, "structure": {"cell": {"a": 4.853, "c": 9.812}, "sites": [["Ba", "2b", 0, 0, 0], ["Zn", "2c", "1/3", "2/3", 0.25], ["C", "2d", "2/3", "1/3", 0.25], ["O", "6h", 0.3777, 0.1036, 0.25], ["F", "4f", "1/3", "2/3", 0.0456]], "relaxed_in": "r²SCAN", "starting_structure": "a measured one from the Crystallography Open Database"}, "ground_state": {"method": "r²SCAN", "program": "our DFT code", "energy_above_hull_meV_per_atom": 0, "magnetic_order": "none"}, "notes_on_the_results": {"notes": ["VASP then ran HSE06 on three of the defect's structures and on the perfect cell, with the atoms held. Those are the states that were stable in r²SCAN or might become so, and the hybrid hasn't tested any other charge. The valence-band top is the perfect cell's highest level, moved by r²SCAN's step from its k-point to the true top, and the gap of 7.1 eV is HSE06's by our DFT code.", "As the Fermi level rises through the gap, the defect's charge goes from +1 to −1. (+1/−1) lies 4.84 eV above the valence-band top and 2.31 eV below the conduction-band bottom. It takes more than one electron at once (negative U), and there the charge 0 lies 1.21 eV higher.", "Counting from the valence-band top, the study from r²SCAN's energies, in the same gap, has (+1/−1) at 4.71 eV.", "At a charge of +1, it has 2 F at 1.14 Å. At a charge of −1, it has 1 Zn at 1.52 Å, and one F atom has moved 0.9 Å away from it.", "HSE06 often makes so wide a gap too narrow, by a few tenths of an eV or, in the widest, by over 2 eV, so levels may lie further from one edge or both than is given, and one just inside the true gap may be missed."]}, "run_times": {"this_property": ["Our DFT code, r²SCAN single point (16 atoms, 75 k-points): 8 s on 4 vCPUs (AMD EPYC).", "Our DFT code, HSE06 single point with band energies (16 atoms, 32 k-points, bands at 1 k-point): 26 s on 16 vCPUs (AMD EPYC).", "Our DFT code, r²SCAN single point with band energies (16 atoms, 108 k-points, bands at 4 k-points): 12 s on 4 vCPUs (AMD EPYC).", "Our DFT code, r²SCAN DFPT Γ-point phonons, permittivity and Born charges with their ground state (16 atoms, 75 k-points, further k-points of its own for the field's response): 21 s on 16 vCPUs (AMD EPYC).", "pydefect, finite-size charge corrections, 16 runs: 2 to 3 s each on 4 vCPUs (AMD EPYC), summing to 40 s.", "Its runs, timed or not, include those on the perfect crystal, and the semilocal search for the defect's structures."]}}